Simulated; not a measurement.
{"formula": "Sc2AuZn", "space_group": "P4/mmm", "property": "electric field gradients and quadrupole couplings", "method": {"name": "r²SCAN", "program": "dft", "known_error": "These runs use's own PAW data, which differ from the ground state's."}, "notes": ["The gradients are for atoms at rest. Vzz is the tensor's principal value of largest size. A coupling is the size of eQVzz/h, for the isotope's tabulated quadrupole moment Q (Stone, IAEA, INDC(NDS)-0833, 2021).", "Spin–orbit coupling is left out, which can move the gradients at and beside Au. In our tests it moved some heavy elements' by next to nothing, and Bi's in Bi₂Se₃ by over half."], "caution": "Some of these results are doubtful; see the notes after them.", "structure": {"cell": {"a": 4.728, "c": 3.377}, "sites": [["Sc", "2e", 0, 0.5, 0.5], ["Au", "1a", 0, 0, 0], ["Zn", "1c", 0.5, 0.5, 0]], "relaxed_in": "r²SCAN", "starting_structure": "a calculated one from the Open Quantum Materials Database"}, "values": {"sites": {"Sc": {"Vzz_1e21_V_per_m2": -1.64, "asymmetry": 0.84, "isotope": "45Sc", "quadrupole_coupling_size_MHz": 8.74, "highest_NQR_line_MHz": 1.73}, "Au": {"Vzz_1e21_V_per_m2": 12.9, "asymmetry": 0.0, "Vzz_axis": "along c", "isotope": "197Au", "quadrupole_coupling_size_MHz": 171, "highest_NQR_line_MHz": 85.3}, "Zn": {"Vzz_1e21_V_per_m2": -2.25, "asymmetry": 0.0, "isotope": "67Zn", "quadrupole_coupling_size_MHz": 6.63, "highest_NQR_line_MHz": 1.99}}}, "ground_state": {"method": "r²SCAN", "program": "dft", "energy_above_hull_meV_per_atom": 0, "magnetic_order": "none"}, "notes_on_the_results": {"notes": ["By Löwdin's projections in the DFT code, Au's d orbitals hold 9.57 electrons, and dxy + dx²−y² − (dxz + dyz)/2 − dz² is −0.01, with z along the axis of Vzz. These counts move charge from anions to cations, so they compare only between sites with like neighbours, and to about 0.03 electron. A positive imbalance makes Vzz more positive, but uneven p orbitals, which aren't counted, often outweigh it.", "The gradient at Au is less sure than the known error says. Those of linear gold(I) were 11 to 38% too small, and those of square-planar gold(III) up to 1.9 mm/s off, most of all where the measured one is near zero.", "At Sc and Zn, a coarser mesh of k-points may change the gradient by up to a quarter, or by 0.04 × 10²¹ V/m² where it is small.", "Where the asymmetry is near 1, Vzz's sign and axis say little.", "The remaining notes are on the crystal's structure and ground state.", "Learned potentials relaxed some other structures of this formula and put them higher, and DFT didn't calculate them, so one may still be lower."]}, "run_times": {"this_property": ["r²SCAN single point with electric field gradients (4 atoms, 13,294 k-points): 35 s on 4 vCPUs (AMD EPYC).", "r²SCAN single point with electric field gradients on a coarser k-mesh as a check (4 atoms, 4,896 k-points): 20 s on 4 vCPUs (Intel Xeon).", "r²SCAN single point (4 atoms, 2,816 k-points): 10 s on 4 vCPUs (AMD EPYC).", "Together these used 4.3 vCPU-minutes."]}}